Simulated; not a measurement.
{"formula": "YMnAlO5", "space_group": "Pbam", "property": "orbital make-up of the electronic states", "method": {"name": "r²SCAN+U (U = 1.7 eV on Mn), with Löwdin's projections of the states", "program": "our DFT code", "known_error": "In our tests on eleven compounds of Cr to Ni, VASP's U, which acts on other orbitals than our DFT code's, gave the d states 1 to 9 points more of the valence edge, in one made the lowest empty state another band's, and moved the d states' centre up by up to 0.4 eV and the anion's p down by up to 0.6 in the five where those were compared, while another choice of orbitals often changes a share by 10 to 60% of itself."}, "notes": ["Our DFT code projects the states on free atoms' orbitals, made orthogonal by Löwdin's method, and our own script averages over energy, so counts and shares are approximate.", "A shell's centre is the mean energy of the middle 80% of its filled states, over all its element's atoms, and its marks are the means around their 10% and 90% points. Its count includes its share of the bonds, so a formally empty shell has one too.", "What a shell has below the lowest energy that is counted, as in the 2s bands of N, O and F, is left out, so its count can be short.", "Energies are from the valence-band top, and states are counted down to −12 eV. A shell may have gaps between its marks, so its centre is a mean and needn't be a level. Weight in a distant band can pull a mark far out, and the centre too.", "The U lowers the filled states of the shell that it acts on and raises the empty ones, so these figures depend on its size.", "The shares of the highest filled and the lowest empty state are means over any states that are degenerate with them. Those within 0.3 eV can differ, since a flatter band nearby can outweigh that state.", "The rest of the states lies in shells that aren't named, such as most elements' outer s, or in no orbital, as between the atoms. Most metals' empty p shells aren't projected on, so their neighbours' counts and shares take in part of that weight.", "The d shell of Y is wide enough to take in part of the neighbours' states, so its weight in the filled states can be too high.", "The remaining notes are on the crystal's structure and ground state.", "In our tests on oxides, the gap in r²SCAN with a U missed measured ones by 0.5 eV on average, and was about as often too wide as too narrow.", "r²SCAN+U can choose the wrong magnetic order, or give one to a crystal that really has none."], "structure": {"cell": {"a": 7.208, "b": 8.365, "c": 5.587}, "sites": [["Y", "4g", 0.1339, 0.331, 0], ["Mn", "4e", 0, 0, 0.2551], ["Al", "4h", 0.1067, 0.6419, 0.5], ["O", "4f", 0, 0.5, 0.2797], ["O", "4g", 0.1614, 0.0557, 0], ["O", "4h", 0.1587, 0.0704, 0.5], ["O", "8i", 0.1041, 0.791, 0.2521]], "relaxed_in": "r²SCAN+U (U = 1.7 eV on Mn)", "starting_structure": "a guess, made by putting other elements into another crystal's structure, and relaxing or resizing it with learned potentials"}, "values": {"filled_shells": {"Y 4d": {"electrons_per_atom": 1.1, "centre_eV": -2.76, "lower_mark_eV": -5.0, "upper_mark_eV": -0.9}, "Mn 3d": {"electrons_per_atom": 4.8, "centre_eV": -3.82, "lower_mark_eV": -5.8, "upper_mark_eV": -1.2}, "Al 3p": {"electrons_per_atom": 0.6, "centre_eV": -3.52, "lower_mark_eV": -5.2, "upper_mark_eV": -1.6}, "O 2p": {"electrons_per_atom": 5.0, "centre_eV": -2.48, "lower_mark_eV": -5.0, "upper_mark_eV": -0.6}}, "shares_within_0.3_eV_of_the_valence_band_top_percent": {"O 2p": 90, "Mn 3d": 7, "Y 4d": 1, "the rest": 2}, "shares_within_0.3_eV_of_the_conduction_band_bottom_percent": {"Mn 3d": 57, "O 2p": 33, "Y 4d": 1, "Al 3p": 1, "the rest": 7}, "shares_of_the_highest_filled_state_percent": {"O 2p": 92, "Mn 3d": 5, "Y 4d": 1, "the rest": 1}, "shares_of_the_lowest_empty_state_percent": {"Mn 3d": 58, "O 2p": 30, "Y 4d": 2, "Al 3p": 1, "the rest": 9}}, "ground_state": {"method": "r²SCAN+U", "program": "our DFT code", "energy_above_hull_meV_per_atom": 0, "magnetic_order": "antiferromagnetic"}, "run_times": {"this_property": ["Our DFT code, r²SCAN+U single point with density of states (64 atoms, 36 k-points, 288-point k-mesh for the density of states, spin-polarised): 14 min on 16 vCPUs (AMD EPYC)."]}}